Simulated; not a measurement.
{"material": "amorphous Zr₂Al₂O₇", "defect": "Pb in place of Al", "method": "These results are calculated by density functional theory, in the hybrid HSE06 unless a key names another functional. The film is modelled by 6 periodic cells, with no surface, which were chosen from 8 for a low energy and a wide gap. First the learned potential PET-MAD-S 1.6 quenched them from the melt at about 60 K/ps, with springs to keep hot anions from pairing. r²SCAN then aged each by keeping whichever of over 100 local disturbances lowered it, and r²SCAN+rVV10 relaxed it to zero stress. Plain r²SCAN then relaxed its atoms once more. Each site is a random Al atom of a cell. The film only relaxes about the defect, and isn't melted or annealed with it, so an impurity that was there during growth may be bonded otherwise. Our plane-wave PAW DFT code relaxed each charge at fixed volume and spin, first in r²SCAN (500 eV) from distorted starts and from the neighbouring charges' structures, and then in HSE06 (450 eV) from the best of those, at Γ. Spin–orbit coupling and zero-point motion are left out. Charged cells have Kumagai and Oba's correction, and vertical levels that of Gake et al., both in our own code, with the film's dielectric constants from perturbation theory in r²SCAN, at Γ in one to three of its cells.", "known_error": "In our tests, mostly on vacancies, H and main-group guests in oxides and nitrides, a site's thermodynamic level in HSE06 moved by 0.05 eV in VASP at the same structures (root mean square), by 0.2 in a cell four times as large, and by 0.2 with 60% more starts, which moved a mean of six sites by 0.1. Most hardly moved, and a few by 1 eV or more. Those starts moved HSE06's vertical levels by 0.4 eV, and formation energies in both HSE06 and r²SCAN by 0.2, apart from two sites in Si₃N₄. Where we compared them, HSE06's gaps of such cells lay from about 1.5 eV under measured ones (SiO₂ and AlN) to about 1 over (Nb₂O₅), so whether a level near an edge is in a real film's gap isn't settled.", "check_against_measurements": "In HSE06, eleven vertical levels in amorphous oxides were 0.9 eV from measured absorption, photoemission and detrapping energies (root mean square), which misses our bar of 0.6, though an absorption also has the attraction that these leave out. The error in a change was 1.2 eV, against 2.1 for predicting none. HSE06's thermodynamic levels in two silicate glasses failed against redox potentials in melts: under 80% of pairs were in order, and changes were worse than predicting none. A melt compensates each charge and these cells don't, and the errors follow the defect's charge, by about 1 eV for each unit.", "definitions": "A level is the Fermi level at which two relaxed charges are equal in energy, whatever barrier lies between them. A vertical level keeps the atoms of its first charge, and has no attraction between electron and hole. Each method's edges are its own highest filled and lowest empty levels of the same cell with nothing added. They can be tail states, and they and the film's own traps can lie on the miscoordinated atoms that a fast quench leaves. U is the level at which a charge gains an electron less that at which it loses one. It is given only at sites where every carrier is on or beside the defect, and the spin on the Pb changes in both steps with no bond between anions made or broken, so its mean needn't be the difference of the mean levels. A carrier counts as spread if under about half of it lies in a sphere of 15 atoms' volume. So small a cell can't hold a shallow, hydrogen-like state. A state with no unpaired electron is spin-restricted. Each method has its own state of each charge, which is the lowest that it found, except that one with a spread carrier has to be 0.7 eV lower to count, and one with a carrier trapped elsewhere 0.5 eV. Charges that weren't tried can be lower, as the film itself can trap further carriers. A bond is any contact within 0.45 Å of the covalent radii's sum that no third atom bridges at over 80°. Formation energies have the Fermi level at the method's own valence edge, and exchange atoms with fcc Pb and fcc Al. They leave out what the glass itself gained, where undoing the defect shows a gain. If the Pb held all the change, its formal valence would be the charge plus 3. An atom's spin or share is that in its Voronoi cell.", "charges_tried": ["+1", "0", "−1"], "site": "5 of 6", "place_angstrom": [3.78, 3.19, 8.09], "bonds_of_the_Al_that_was_there_in_r2scan": "O at 1.75, O at 1.83, O at 1.87, O at 1.90, O at 1.95 Å", "the_host_cells_atoms_by_number_of_bonds_in_r2scan": {"Al": {"4": 6, "5": 8, "6": 6}, "O": {"2": 1, "3": 45, "4": 22, "5": 2}, "Zr": {"5": 1, "6": 5, "7": 12, "8": 2}}, "structure_before_relaxing_made_from_the_r2scan_host": {"lattice_angstrom": [[10.869, -0.009, 0.049], [-0.009, 10.993, -0.006], [0.049, -0.006, 10.431]], "positions_angstrom": {"Al1": [4.54, 2.2, 2.85], "Al2": [7.23, 6.58, 1.4], "Al3": [8.77, 4.85, 7.53], "Al4": [7.01, 7.08, 8.87], "Al5": [2.07, 6.8, 0.19], "Al6": [7.71, 7.57, 6.02], "Al7": [2.4, 2.73, 5.15], "Al8": [10.61, 6.17, 1.85], "Al9": [0.81, 1.35, 6.95], "Al10": [2.2, 9.69, 9.17], "Al11": [6.32, 4.21, 2.94], "Al12": [1.89, 7.08, 7.37], "Al13": [0.9, 4.27, 7.18], "Al14": [6.48, 4.08, 9.86], "Al15": [10.73, 0.27, 9.33], "Al16": [2.63, 1.6, 0.32], "Al17": [9.0, 5.16, 4.29], "Al18": [6.86, 0.26, 3.56], "Al19": [4.09, 6.06, 8.89], "O20": [10.3, 10.08, 3.22], "O21": [1.22, 5.75, 6.29], "O22": [7.69, 0.36, 1.95], "O23": [5.91, 7.18, 5.48], "O24": [10.47, 1.78, 8.33], "O25": [1.42, 1.98, 3.73], "O26": [4.53, 3.98, 2.56], "O27": [4.63, 10.39, 7.67], "O28": [9.18, 8.86, 5.87], "O29": [0.25, 7.78, 7.9], "O30": [10.21, 2.39, 2.43], "O31": [8.55, 1.32, 4.14], "O32": [1.42, 8.1, 5.55], "O33": [4.32, 8.1, 2.23], "O34": [5.29, 10.44, 3.0], "O35": [7.63, 3.9, 8.44], "O36": [5.32, 7.36, 8.68], "O37": [1.88, 6.07, 2.02], "O38": [0.51, 9.73, 10.02], "O39": [10.82, 4.63, 1.04], "O40": [3.54, 6.63, 4.18], "O41": [6.42, 0.64, 5.35], "O42": [9.19, 2.91, 10.43], "O43": [3.74, 6.48, 6.97], "O44": [0.26, 7.19, 0.34], "O45": [8.87, 6.48, 2.0], "O46": [2.47, 8.55, 0.35], "O47": [7.41, 9.53, 4.18], "O48": [6.85, 8.86, 7.02], "O49": [2.08, 10.28, 2.38], "O50": [0.95, 1.31, 10.34], "O51": [6.52, 2.17, 9.91], "O52": [3.2, 10.86, 10.04], "O53": [3.78, 2.18, 9.52], "O54": [10.35, 4.6, 8.26], "O55": [3.42, 3.81, 6.41], "O56": [3.84, 1.22, 1.6], "O57": [3.95, 1.98, 4.45], "O58": [6.32, 2.14, 3.16], "O59": [8.75, 4.31, 5.85], "O60": [2.49, 1.23, 6.31], "O61": [0.74, 2.95, 6.05], "O62": [5.01, 1.94, 7.36], "O63": [8.09, 3.92, 3.42], "O64": [10.67, 5.2, 3.64], "O65": [2.02, 3.2, 0.94], "O66": [2.32, 4.39, 4.16], "O67": [6.96, 5.92, 10.2], "O68": [0.12, 7.64, 2.97], "O69": [9.61, 9.98, 8.11], "O70": [7.2, 0.06, 8.56], "O71": [9.12, 0.4, 10.19], "O72": [4.91, 4.48, 8.81], "O73": [3.83, 6.16, 0.27], "O74": [8.26, 1.65, 6.8], "O75": [1.89, 3.52, 8.45], "O76": [9.44, 9.06, 1.13], "O77": [2.25, 6.23, 8.94], "O78": [1.17, 10.76, 7.96], "O79": [8.04, 6.51, 7.5], "O80": [5.61, 10.26, 0.19], "O81": [6.89, 3.91, 1.23], "O82": [6.0, 4.2, 4.88], "O83": [10.73, 0.31, 5.83], "O84": [6.07, 6.02, 2.65], "O85": [2.76, 8.61, 7.89], "O86": [4.41, 9.47, 5.24], "O87": [7.09, 8.33, 1.95], "O88": [8.47, 6.82, 4.56], "O89": [7.97, 8.31, 9.63], "Zr90": [5.14, 0.71, 9.17], "Zr91": [10.55, 0.92, 3.88], "Zr92": [4.37, 0.57, 5.95], "Zr93": [3.9, 10.02, 1.46], "Zr94": [7.96, 10.5, 6.7], "Zr95": [8.28, 1.89, 8.83], "Zr96": [4.37, 5.26, 5.45], "Zr97": [0.68, 9.19, 1.63], "Zr98": [0.15, 9.37, 6.51], "Zr99": [9.99, 8.29, 9.5], "Zr100": [1.05, 3.66, 2.59], "Zr101": [7.61, 10.09, 0.36], "Zr102": [0.35, 3.29, 9.92], "Zr103": [8.88, 8.44, 3.13], "Zr104": [4.71, 8.46, 6.99], "Zr105": [7.42, 2.65, 5.23], "Zr106": [8.27, 2.4, 1.75], "Zr107": [3.98, 5.94, 2.19], "Zr108": [5.53, 8.5, 3.76], "Zr109": [1.43, 6.46, 4.34], "Pb110": [3.78, 3.19, 8.09]}}, "gap_in_hse06_ev": 4.98, "gap_in_r2scan_ev": 3.8, "levels": [{"charges": "+1/0", "above_valence_edge_in_hse06_ev": 3.12, "below_conduction_edge_in_hse06_ev": 1.86, "above_valence_edge_in_r2scan_ev": 2.11}, {"charges": "0/−1", "above_valence_edge_in_hse06_ev": 1.58, "below_conduction_edge_in_hse06_ev": 3.39, "above_valence_edge_in_r2scan_ev": 0.78}, {"charges": "+1/−1", "above_valence_edge_in_hse06_ev": 2.35, "below_conduction_edge_in_hse06_ev": 2.62, "above_valence_edge_in_r2scan_ev": 1.45}], "vertical_levels": [{"from_charge": "+1", "to_charge": "0", "above_valence_edge_in_hse06_ev": 4.66, "below_conduction_edge_in_hse06_ev": 0.31}, {"from_charge": "0", "to_charge": "+1", "above_valence_edge_in_hse06_ev": 0.89, "below_conduction_edge_in_hse06_ev": 4.09}, {"from_charge": "0", "to_charge": "−1", "above_valence_edge_in_hse06_ev": 3.28, "below_conduction_edge_in_hse06_ev": 1.7}, {"from_charge": "−1", "to_charge": "0", "above_valence_edge_in_hse06_ev": 0.19, "below_conduction_edge_in_hse06_ev": 4.79}], "u_by_charge_in_hse06_ev": {"0": -1.54}, "states_in_hse06": [{"charge": "+1", "unpaired_electrons": 0, "lowest_of_the_charges_tried_at_fermi_levels": "below 2.35 eV", "formation_energy_in_r2scan_ev": 5.25, "correction_included_in_hse06_ev": 0.33, "bonds_of_the_added_Pb": "O at 2.00, O at 2.03, O at 2.12, O at 2.12, O at 2.15, O at 2.53 Å", "unpaired_electrons_tried_in_either_method": [0], "starts": {"HSE06": 1, "r²SCAN": 11}, "largest_force_ev_per_angstrom": 0.013, "relaxed_positions_of_atoms_that_moved_over_0.15_angstrom": {"Al13": [0.7, 4.29, 7.12], "Al19": [4.13, 6.19, 8.95], "O53": [3.87, 2.17, 9.65], "O55": [3.44, 4.01, 6.1], "O60": [2.61, 1.47, 6.5], "O62": [5.25, 1.88, 7.3], "O66": [2.12, 4.35, 4.03], "O72": [5.03, 4.65, 8.87], "O75": [1.7, 3.6, 8.43], "Zr96": [4.65, 5.51, 5.46]}}, {"charge": "0", "unpaired_electrons": 1, "carriers": "on or beside the defect", "formation_energy_in_r2scan_ev": 7.36, "bonds_of_the_added_Pb": "O at 2.16, O at 2.22, O at 2.24, O at 2.26, O at 2.36 Å", "atoms_with_most_spin": [{"atom": "Pb110", "spin": 0.3}, {"atom": "O53", "spin": 0.29, "from_the_added_atom_angstrom": 2.2, "bonds": "Al at 1.93, Zr at 2.02, Pb at 2.22 Å"}, {"atom": "O75", "spin": 0.13, "from_the_added_atom_angstrom": 2.3, "bonds": "Al at 1.79, Zr at 2.03, Pb at 2.26 Å"}], "unpaired_electrons_tried_in_either_method": [1], "starts": {"HSE06": 1, "r²SCAN": 18}, "largest_force_ev_per_angstrom": 0.034, "relaxed_positions_of_atoms_that_moved_over_0.15_angstrom": {"Al3": [8.58, 4.8, 7.58], "Al4": [6.99, 7.24, 8.89], "Al10": [2.22, 9.99, 8.93], "Al13": [0.72, 4.38, 7.25], "Al14": [6.3, 4.25, 9.79], "Al15": [10.74, 0.2, 9.19], "Al16": [2.32, 1.17, 0.81], "Al17": [8.87, 5.08, 4.31], "Al19": [4.08, 6.35, 8.9], "O20": [10.47, 9.93, 3.36], "O22": [8.08, 0.21, 2.25], "O25": [1.14, 1.93, 3.87], "O27": [4.58, 10.69, 7.65], "O30": [10.04, 2.27, 2.4], "O31": [8.43, 1.24, 4.45], "O33": [4.32, 8.1, 2.38], "O35": [7.53, 3.77, 8.55], "O36": [5.31, 7.65, 8.77], "O38": [0.67, 9.7, 9.91], "O40": [3.52, 6.39, 4.23], "O41": [6.4, 0.44, 5.37], "O43": [3.75, 6.75, 6.99], "O46": [2.49, 8.52, 0.71], "O49": [1.98, 10.74, 1.92], "O51": [7.05, 1.21, 10.63], "O52": [3.25, 10.98, 9.96], "O53": [5.32, 2.6, 9.58], "O54": [10.16, 4.63, 8.28], "O55": [3.36, 4.03, 6.15], "O56": [4.05, 1.18, 1.42], "O57": [3.74, 1.89, 4.25], "O59": [8.53, 4.28, 5.88], "O60": [2.54, 1.44, 6.39], "O62": [5.41, 2.28, 6.57], "O63": [8.04, 3.93, 3.26], "O65": [1.91, 2.9, 1.11], "O66": [2.03, 4.31, 4.04], "O70": [7.07, 0.12, 8.43], "O71": [9.22, 0.16, 10.08], "O72": [5.03, 4.91, 8.55], "O75": [1.68, 3.74, 8.61], "O77": [2.28, 6.45, 8.95], "O78": [1.16, 10.86, 7.82], "O80": [5.58, 9.98, 0.22], "O81": [6.73, 3.82, 1.08], "O82": [6.01, 4.32, 4.75], "O85": [2.79, 8.78, 7.87], "Zr90": [5.32, 0.58, 9.45], "Zr91": [10.3, 0.85, 3.84], "Zr92": [4.37, 0.66, 5.8], "Zr96": [4.6, 5.47, 5.61], "Zr100": [0.82, 3.56, 2.64], "Zr101": [7.69, 10.15, 0.55], "Zr104": [4.74, 8.67, 7.03], "Zr105": [7.11, 2.59, 5.44], "Zr106": [8.09, 2.35, 1.68]}}, {"charge": "−1", "unpaired_electrons": 0, "carriers": "on or beside the defect", "lowest_of_the_charges_tried_at_fermi_levels": "above 2.35 eV", "formation_energy_in_r2scan_ev": 8.14, "correction_included_in_hse06_ev": -0.23, "bonds_of_the_added_Pb": "O at 2.20, O at 2.27, O at 2.28 Å", "unpaired_electrons_tried_in_either_method": [0, 2], "starts": {"HSE06": 2, "r²SCAN": 45}, "largest_force_ev_per_angstrom": 0.024, "relaxed_positions_of_atoms_that_moved_over_0.15_angstrom": {"Al1": [4.62, 2.15, 2.7], "Al4": [7.04, 7.28, 8.78], "Al6": [7.66, 7.65, 5.87], "Al10": [2.18, 9.98, 8.94], "Al13": [0.85, 4.4, 7.28], "Al14": [6.48, 4.26, 9.75], "Al16": [2.37, 1.14, 0.79], "Al19": [4.08, 6.22, 8.92], "O20": [10.57, 9.92, 3.37], "O22": [8.15, -0.38, 2.59], "O23": [5.85, 7.09, 5.64], "O25": [1.19, 1.98, 3.89], "O27": [4.7, 10.69, 7.69], "O28": [9.13, 9.02, 5.8], "O29": [0.27, 7.89, 7.79], "O30": [10.19, 2.22, 2.28], "O31": [8.57, 1.53, 4.28], "O34": [5.27, 10.28, 3.05], "O36": [5.3, 7.53, 8.81], "O38": [0.66, 9.7, 9.91], "O41": [6.61, 0.22, 5.33], "O43": [3.73, 6.66, 7.03], "O46": [2.46, 8.48, 0.7], "O47": [7.22, 8.82, 4.34], "O48": [6.86, 8.81, 7.16], "O49": [2.05, 10.73, 1.92], "O50": [0.96, 1.23, 10.21], "O51": [7.11, 1.08, 11.09], "O53": [6.08, 2.43, 9.39], "O54": [10.28, 4.74, 8.25], "O56": [4.17, 1.21, 1.27], "O57": [3.79, 1.83, 4.2], "O58": [6.34, 1.9, 3.19], "O61": [0.83, 3.06, 6.17], "O62": [5.51, 2.17, 6.42], "O63": [8.07, 3.99, 3.29], "O65": [2.03, 2.88, 1.12], "O67": [7.02, 6.04, 10.12], "O70": [7.13, 0.0, 8.75], "O71": [9.25, 0.26, 10.18], "O72": [5.0, 4.74, 8.73], "O74": [8.16, 1.56, 6.98], "O75": [1.72, 3.74, 8.68], "O76": [9.62, 9.06, 1.12], "O77": [2.27, 6.44, 8.96], "O78": [1.15, 10.87, 7.82], "O80": [5.58, 9.92, 0.25], "O82": [6.01, 4.3, 4.75], "O85": [2.8, 8.76, 7.9], "O87": [7.19, 8.35, 1.8], "O88": [8.62, 6.77, 4.62], "O89": [8.1, 8.4, 9.62], "Zr90": [5.32, 0.59, 9.59], "Zr91": [10.37, 0.86, 3.82], "Zr92": [4.45, 0.62, 5.8], "Zr93": [3.97, 9.82, 1.44], "Zr94": [7.94, 10.51, 6.89], "Zr95": [8.13, 1.87, 9.03], "Zr96": [4.53, 5.36, 5.61], "Zr98": [0.11, 9.42, 6.35], "Zr101": [7.74, 10.1, 0.58], "Zr104": [4.74, 8.62, 7.14], "Zr105": [7.24, 2.58, 5.42], "Zr108": [5.34, 8.32, 3.93], "Pb110": [3.79, 2.89, 8.22]}}]}